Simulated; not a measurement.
{"material": "Pnma ZrPtGe(100) on Fd-3m YPt₂(100)", "family": "joints between two conductors", "design": {"substrate": "YPt2", "film": "ZrPtGe", "fit": 1}, "method": "One abrupt interface between two stoichiometric slabs in vacuum, at 0 K, with the film strained to the substrate. Indices are on the axes of each space group's standard setting. Each crystal was relaxed beforehand in r²SCAN+rVV10 in VASP. The learned potential PET-MAD ranked its faces and endings, and with D3 chose the arrangement, and but for magnetic metals and some other magnets set the film's thinning and inner displacements and each slab's far face, which DFT holds as they are. r²SCAN+rVV10 in our DFT code (PAW, 480 eV, dipole correction) relaxed up to 6 Å on each side of the interface, and the same atoms of each slab alone, for up to three pairs of endings. The values are those of the pair with the highest work of separation less the cost of its two cuts, which is the potential's less what the bare slabs gain in DFT. That pair's bare film is then compared, by its shape, with a table, made once beforehand, of the substrates that this library's calculations relaxed for the same cut of its face. Here the most like of them lies clearly above the lowest in a cell that tiles this one, of those with no more paired anions. So the film is also started from that lowest slab, strained to fit, and relaxed and run in the same way as the search's. It ends 0.39 J/m² lower, so the work of separation, the film's bare levels and the contact potential are that film's.", "check_against_measurements": {"summary": "The works were compared with published values for 30 pairs. The 6 pairs of solid elements, whose values rest on estimated surface energies, were 0.27 J/m² off (root mean square), but the 24 of a metal on a carbide, nitride or boride, mostly measured as liquid drops and then raised by 28% (the median by which the solid metals' calculated surface energies exceed their liquids' measured surface tensions), were 1.3 J/m² too high on average, and their differences hardly beat predicting none (1.15 against 1.26 J/m²). The work functions of 41 faces, nearly all of elements, were 0.31 eV off, and 0.11 eV too low on average. Works between other compounds, and the distance, are unchecked. About a fifth of the library was added after this comparison: most of its magnets, ordered alloys and semimetals, every crystal of over 24 atoms, and those with Pr, Nd or a noble gas.", "properties": {"work of separation": {"bar": "missed, with an error in a change of 1.18 J/m², against a bar of 0.45 and 1.44 for predicting no change", "least_change_taken_as_resolved": "1.45 J/m²"}, "contact potential": {"bar": "missed, with an error in a change of 0.41 eV, against a bar of 0.30 and 0.82 for predicting no change", "least_change_taken_as_resolved": "0.45 eV"}}}, "warnings": ["Nothing tests how far the two crystals would react in time, or whether this interface could be grown. Other faces, endings or oxygen contents can give very different values."], "caution": "Some of these results are doubtful; see the notes after them.", "substrate": {"formula": "YPt2", "space_group": "Fd-3m", "lattice_lengths_A": [7.633, 7.633, 7.633], "face": "(100)", "cells_in_the_ending": 1, "outer_planes_before_relaxing": "Pt, Y at 1.0 Å, Pt₂ at 1.9 Å, Y at 2.9 Å (the cut goes through a plane of Pt₂, and leaves it partly filled, with Pt)", "on_the_relaxed_bare_face": "each element's outermost atom lies at a depth of 0.0 Å for Pt and 0.5 Å for Y", "bare_work_function_eV": 3.98}, "film": {"formula": "ZrPtGe", "space_group": "Pnma", "lattice_lengths_A": [6.677, 3.977, 7.685], "face": "(100)", "cells_in_the_ending": 1, "outer_planes_before_relaxing": "Zr, Pt at 0.8 Å, Ge₂ at 1.5 Å, Pt at 2.2 Å", "on_the_relaxed_bare_face": "each element's outermost atom lies at a depth of 0.0 Å for Ge, 0.9 Å for Zr and 1.1 Å for Pt", "note": "The lattice lengths are the unstrained crystal's, and the bare levels the strained film's.", "bare_work_function_eV": 4.47}, "fit": "2 cells of ZrPtGe(100) on 2 of YPt₂(100), with [010] along [001], in 58.3 Å² and 90 atoms; the film is strained by −0.7% and −4.0% in the plane and +2.7% along its normal", "values": {"work_of_separation_J_per_m2": 3.43, "shortest_distance_across_A": 2.45, "contact_potential_eV": 0.5}, "standard_errors": {}, "definitions": {"work_of_separation_J_per_m2": "The energy to part the interface into two relaxed slabs, with the film still strained.", "shortest_distance_across_A": "The shortest distance between an atom of the substrate and one of the film.", "contact_potential_eV": "The film's work function less the substrate's, on the bare faces that join."}, "search": ["the learned potential PET-MAD, with D3's dispersion, relaxed 96 placings of 9 pairs of endings, and has a work of separation of 3.98 J/m² for this one, against its own bare slabs", "YPt₂ ends, before relaxing and in one cell of its face, in Pt, Y at 1.0 Å, Pt₂ at 1.9 Å, Y at 2.9 Å (the cut goes through a plane of Pt₂, and leaves it partly filled, with Pt)", "ZrPtGe ends, before relaxing and in one cell of its face, in Zr, Pt at 0.8 Å, Ge₂ at 1.5 Å, Pt at 2.2 Å"], "other_endings": ["with ZrPtGe ending in Zr, Zr at 0.4 Å, Pt at 1.1 Å, Ge₂ at 1.9 Å, the search's own cells rank 0.21 J/m² behind in the same DFT, and that pair was taken no further", "with YPt₂ ending in Pt₂, Y at 1.0 Å, Pt₂ at 1.9 Å, Y at 2.9 Å and ZrPtGe ending in Zr, Zr at 0.4 Å, Pt at 1.1 Å, Ge₂ at 1.9 Å, the search's own cells rank 0.27 J/m² behind in the same DFT, and that pair was taken no further"], "bonding": "shortest distance across 2.45 Å (Ge–Pt, the film's atom first); contacts within 1.17 times their covalent radii and 0.7 Å of both atoms' shortest: Ge–Pt 3.4 per nm² at 2.45–2.52 Å, Zr–Pt 13.7 per nm² at 2.75–3.12 Å, Pt–Pt 5.1 per nm² at 2.78–3.11 Å, Ge–Y 5.1 per nm² at 2.89–3.35 Å, Pt–Y 8.6 per nm² at 2.93–3.42 Å, Zr–Y 1.7 per nm² at 3.41 Å", "structure": {"cell_A": [[5.397, 5.397, 0.0], [-5.397, 5.397, 0.0], [0.0, 0.0, 40.32]], "symbols": "Pt Y Pt Pt Y Pt Pt Y Pt Pt Y Pt Pt Y Pt Pt Y Pt Pt Y Pt Pt Y Pt Pt Y Pt Pt Y Pt Pt Y Pt Pt Y Pt Pt Y Pt Pt Y Pt Zr Pt Ge Ge Pt Zr Zr Pt Ge Ge Pt Zr Zr Pt Ge Ge Pt Zr Zr Pt Ge Ge Pt Zr Zr Pt Ge Ge Pt Zr Zr Pt Ge Ge Pt Zr Zr Pt Ge Ge Pt Zr Zr Pt Ge Ge Pt Zr", "substrate_atoms": 42, "positions_from_the_learned_potential_A": [[-0.0, 3.51, 6.87], [-2.7, 8.04, 7.38], [-1.3, 5.46, 8.27], [-4.1, 5.46, 8.27], [0.0, 2.6, 9.36], [-2.7, 6.76, 10.16], [2.7, 4.08, 10.16], [-0.0, 10.75, 11.16], [1.35, 2.7, 12.07], [-1.35, 8.1, 12.07], [-2.7, 5.4, 13.03], [-0.0, 4.05, 13.98], [0.0, 1.35, 13.98], [2.67, 2.7, 14.95], [-1.37, 5.58, 15.82], [-4.04, 5.4, 15.85], [0.02, 2.27, 16.98], [-2.73, 6.64, 17.93], [2.5, 3.94, 17.95], [-3.64, 4.56, 19.77], [-0.95, 8.15, 19.62], [-0.0, 8.91, 6.87], [2.7, 8.04, 7.38], [4.09, 5.46, 8.27], [1.3, 5.46, 8.27], [0.0, 7.99, 9.36], [2.7, 6.76, 10.16], [-2.7, 4.08, 10.16], [-0.0, 5.35, 11.16], [1.35, 8.1, 12.07], [-1.35, 2.7, 12.07], [2.7, 5.4, 13.03], [0.0, 9.44, 13.98], [0.0, 6.75, 13.98], [2.68, 8.02, 14.87], [3.94, 5.33, 15.85], [1.27, 5.32, 15.93], [-0.0, 8.36, 16.96], [2.56, 6.64, 17.86], [-2.52, 3.85, 17.4], [-0.01, 5.43, 18.77], [-1.27, 2.67, 19.44], [-3.68, 4.6, 33.45], [-1.65, 2.56, 32.44], [1.31, 7.69, 32.27], [0.04, 0.87, 32.44], [-0.38, 9.39, 31.3], [3.08, 5.93, 30.64], [-3.0, 3.91, 30.19], [0.36, 0.56, 29.37], [0.02, 8.99, 28.7], [-1.33, 2.25, 28.66], [1.71, 7.3, 27.94], [3.78, 5.23, 27.18], [-3.71, 4.62, 26.76], [-1.64, 2.55, 26.0], [1.4, 7.61, 25.29], [0.05, 0.87, 25.23], [-0.29, 9.31, 24.55], [3.04, 5.96, 23.74], [-3.0, 3.87, 23.35], [0.41, 0.5, 22.53], [-0.05, 8.98, 21.82], [-1.29, 2.18, 21.84], [1.67, 7.32, 21.1], [3.61, 5.35, 20.05], [-0.99, 7.29, 33.45], [1.05, 5.25, 32.44], [-1.39, 5.0, 32.27], [2.74, 3.57, 32.44], [-3.08, 6.69, 31.3], [0.38, 3.23, 30.64], [-0.3, 6.61, 30.19], [3.06, 3.25, 29.37], [-2.68, 6.29, 28.7], [1.37, 4.95, 28.66], [-0.98, 4.6, 27.94], [1.08, 2.53, 27.18], [-1.01, 7.32, 26.76], [1.05, 5.25, 26.0], [-1.3, 4.91, 25.29], [2.75, 3.56, 25.27], [-2.99, 6.59, 24.52], [0.37, 3.26, 23.79], [-0.24, 6.59, 23.33], [3.07, 3.25, 22.66], [-2.61, 6.34, 21.82], [1.43, 4.93, 21.72], [-0.97, 4.6, 21.43], [1.38, 2.61, 20.19]], "relaxed_positions_A": [[-0.0, 3.51, 6.87], [-2.7, 8.04, 7.38], [-1.3, 5.46, 8.27], [-4.1, 5.46, 8.27], [0.0, 2.6, 9.36], [-2.7, 6.76, 10.16], [2.7, 4.08, 10.16], [-0.0, 10.75, 11.16], [1.35, 2.7, 12.07], [-1.35, 8.1, 12.07], [-2.7, 5.4, 13.03], [0.0, 4.05, 13.98], [0.0, 1.35, 13.98], [2.67, 2.7, 14.99], [-1.39, 5.59, 15.82], [-4.06, 5.39, 15.87], [0.03, 2.28, 16.99], [-2.73, 6.67, 17.93], [2.51, 3.97, 17.96], [-3.65, 4.58, 19.8], [-0.95, 8.17, 19.67], [-0.0, 8.91, 6.87], [2.7, 8.04, 7.38], [4.09, 5.46, 8.27], [1.3, 5.46, 8.27], [0.0, 7.99, 9.36], [2.7, 6.76, 10.16], [-2.7, 4.08, 10.16], [-0.0, 5.35, 11.16], [1.35, 8.1, 12.07], [-1.35, 2.7, 12.07], [2.7, 5.4, 13.03], [0.0, 9.44, 13.98], [0.0, 6.75, 13.98], [2.66, 8.02, 14.92], [3.92, 5.31, 15.84], [1.23, 5.32, 15.96], [-0.02, 8.36, 17.01], [2.6, 6.66, 17.82], [-2.53, 3.89, 17.43], [-0.02, 5.45, 18.78], [-1.29, 2.67, 19.44], [-3.69, 4.63, 33.46], [-1.65, 2.58, 32.45], [1.31, 7.72, 32.28], [0.04, 0.9, 32.45], [-0.38, 9.42, 31.31], [3.08, 5.96, 30.65], [-3.0, 3.94, 30.2], [0.36, 0.58, 29.39], [0.02, 9.02, 28.71], [-1.33, 2.28, 28.67], [1.71, 7.33, 27.95], [3.78, 5.26, 27.19], [-3.71, 4.65, 26.78], [-1.65, 2.58, 26.01], [1.4, 7.63, 25.3], [0.05, 0.89, 25.25], [-0.29, 9.34, 24.55], [3.03, 6.0, 23.75], [-3.01, 3.91, 23.36], [0.43, 0.55, 22.51], [-0.04, 9.01, 21.86], [-1.29, 2.19, 21.84], [1.67, 7.32, 21.1], [3.57, 5.37, 20.12], [-0.99, 7.32, 33.46], [1.05, 5.28, 32.45], [-1.39, 5.02, 32.28], [2.74, 3.6, 32.45], [-3.08, 6.72, 31.31], [0.38, 3.26, 30.65], [-0.3, 6.64, 30.2], [3.06, 3.28, 29.39], [-2.68, 6.32, 28.71], [1.36, 4.97, 28.67], [-0.99, 4.63, 27.95], [1.08, 2.56, 27.19], [-1.01, 7.35, 26.78], [1.05, 5.28, 26.01], [-1.31, 4.94, 25.29], [2.75, 3.59, 25.26], [-3.0, 6.62, 24.53], [0.35, 3.29, 23.79], [-0.25, 6.61, 23.35], [3.07, 3.27, 22.64], [-2.6, 6.38, 21.78], [1.42, 4.94, 21.77], [-0.98, 4.61, 21.42], [1.37, 2.66, 20.16]], "largest_force_eV_per_A": 0.016}, "notes_on_the_results": {"warnings": ["The joined cell has rearranged, moving an atom of Y in YPt₂ by 2.2 Å, and another search could end elsewhere.", "Alone, the slab of ZrPtGe has rearranged, moving an atom of Ge by 2.8 Å. Its bare levels are that slab's, and the work is measured against it.", "The joined cell is the search's own, and wasn't started again from the lower bare film, so it may not be the lowest. A lower one would have a higher work, and could have another line-up and dipole.", "The comparison with measurements had each search's own bare slabs and joined cell, so it doesn't test a work that is found this way."]}, "run_times": ["structure search with the learned potential PET-MAD and D3 (90 atoms): 373 s on 16 vCPUs (AMD EPYC).", "r²SCAN+rVV10 relaxation of a slab in our DFT code, 7 runs (42 to 90 atoms): 59 to 346 s each on 16 vCPUs (Intel Xeon).", "r²SCAN+rVV10 single point of a slab in our DFT code, 7 runs (42 to 90 atoms): 56 to 407 s each on 16 vCPUs (Intel Xeon).", "r²SCAN+rVV10 relaxation of the film that starts from the table's slab in our DFT code (48 atoms): 205 s on 16 vCPUs (Intel Xeon).", "r²SCAN+rVV10 single point of the film that starts from the table's slab in our DFT code (48 atoms): 48 s on 16 vCPUs (Intel Xeon)."]}